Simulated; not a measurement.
{"formula": "KFe2Mo2O10H3", "space_group": "C2/m", "property": "magnetic ground state among collinear orders", "method": {"name": "r²SCAN+U (U = 2.5 eV on Fe and 2.7 eV on Mo)", "program": "dft", "known_error": "On oxides and halides with a U in our tests, it told rightly whether a magnet has a net moment or is an antiferromagnet in 158 of 184, missed measured ordered moments by 0.3 μB on average, and gave an order to 10 of 11 that really have none. Its competing phases and elements may have used one too. Put on one zero, their energies agreed within 0.13 meV per atom in nine of ten, but about one magnetic run in fifty ended in another state."}, "notes": ["The moments are spins alone, and a site's is that within a sphere whose radius is about 0.4 of its atom's shortest bond.", "In our tests on oxides, the gap in r²SCAN with a U missed measured ones by 0.5 eV on average, and was about as often too wide as too narrow."], "caution": "Some of these results are doubtful; see the notes after them.", "structure": {"cell": {"a": 9.557, "b": 6.645, "c": 7.829, "beta": 116.21}, "sites": [["K", "2a", 0, 0, 0], ["Fe", "4f", 0.25, 0.25, 0.5], ["Mo", "4i", 0.4203, 0, 0.2182], ["O", "4i", 0.1423, 0, 0.5751], ["O", "4i", 0.2825, 0, 0.9817], ["O", "4i", 0.3189, 0, 0.366], ["O", "8j", 0.0395, 0.2832, 0.2634], ["H", "2c", 0, 0, 0.5], ["H", "4i", 0.177, 0, 0.7124]], "relaxed_in": "r²SCAN+U (U = 2.5 eV on Fe and 2.7 eV on Mo)", "starting_structure": "a calculated one from the Materials Cloud three-dimensional crystals database, as copied in the data set Massive Atomic Diversity"}, "values": {"magnetic_order": "antiferromagnetic", "kind_of_order_is_decided_in_this_method": true, "net_moment_μB_per_formula_unit": 0.0, "site_moments_μB": {"Fe": [3.44, -3.44]}, "list_of_orders": [{"order": "spins opposed in all of the Fe–Fe pairs at 3.32 Å, all at 4.78 Å and none at 7.15 Å", "energy_meV_per_magnetic_atom": -7.9}, {"order": "the ground state's order (spins opposed in all of the Fe–Fe pairs at 3.32 Å, all at 4.78 Å and all at 7.15 Å)", "energy_meV_per_magnetic_atom": -7.8}, {"order": "spins opposed in all of the Fe–Fe pairs at 3.32 Å, none at 4.78 Å and none at 7.15 Å", "energy_meV_per_magnetic_atom": -6.0}, {"order": "spins opposed in all of the Fe–Fe pairs at 3.32 Å, none at 4.78 Å and all at 7.15 Å", "energy_meV_per_magnetic_atom": -6.0}, {"order": "parallel spins", "energy_meV_per_magnetic_atom": 0}]}, "ground_state": {"method": "r²SCAN+U", "program": "dft", "energy_above_hull_meV_per_atom": 14}, "notes_on_the_results": {"notes": ["By their coarse meshes of k-points, the list's energies can be several meV off.", "Spins are opposed in all of the Fe–Fe pairs at 3.32 Å and in all at 4.78 Å. The spins form alternating (110) layers, 2.6 Å apart.", "This is the lowest state found from ten collinear starts. The list's distances and energies, per Fe, are from rougher runs with fewer k-points, on the structure relaxed from parallel spins. With the full k-points, and relaxed only where that promised a gain, this state lies 7.8 meV per Fe below parallel spins. Relaxing this order promised next to no gain, so its structure is the one to which the parallel start relaxed. The list leaves out further states, from −4.7 up.", "The electrons with a U may settle in several states, and this is the lowest that a search found in this cell."]}}